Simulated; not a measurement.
{"formula": "MgMnF4", "space_group": "P2_1/c", "property": "Bader charges", "method": {"name": "r²SCAN+U (U = 1.7 eV on Mn), with Bader's analysis of the density", "program": "our DFT code", "known_error": "In our tests on over 100 crystals, our DFT code's and VASP's mean charges of an element differed by 0.01 e in the median, and by about 0.3 e at most, in perchlorates, where our DFT code's match a calculation with all the electrons."}, "notes": ["A Bader charge is not an oxidation state: in a salt it's usually smaller, and in an alloy it also counts how the atoms share the space.", "Our own script averages the atoms' charges, and gives any maximum of the density on a bond between two like atoms of a non-metal or metalloid to those atoms.", "The remaining notes are on the crystal's structure and ground state.", "In our tests on five chlorides and bromides, the gap in r²SCAN with a U was up to 1.5 eV too narrow. We have tested no fluoride, whose gap may be several eV too narrow.", "r²SCAN+U can choose the wrong magnetic order, or give one to a crystal that really has none."], "structure": {"cell": {"a": 5.688, "b": 4.787, "c": 5.672, "beta": 111.6}, "sites": [["Mg", "2a", 0, 0, 0], ["Mn", "2d", 0.5, 0, 0.5], ["F", "4e", 0.1367, 0.2054, 0.3331], ["F", "4e", 0.3374, 0.6767, 0.6328]], "relaxed_in": "r²SCAN+U (U = 1.7 eV on Mn)", "starting_structure": "a calculated one from the Alexandria database"}, "values": {"mean_charges_e": {"Mg": 1.8, "Mn": 1.66, "F": -0.86}, "mean_basin_volumes_Å3": {"Mg": 4.5, "Mn": 10.1, "F": 14.3}}, "ground_state": {"method": "r²SCAN+U", "program": "our DFT code", "energy_above_hull_meV_per_atom": 7, "magnetic_order": "antiferromagnetic"}, "run_times": {"this_property": ["Our DFT code, r²SCAN+U single point with Bader charges (24 atoms, 128 k-points, spin-polarised): 39 s on 16 vCPUs (AMD EPYC)."]}}